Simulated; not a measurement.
{"formula": "Ag8TeSe2", "space_group": "Cm", "property": "Bader charges", "method": {"name": "r²SCAN, with Bader's analysis of the density", "program": "our DFT code", "known_error": "In our tests on over 100 crystals, our DFT code's and VASP's mean charges of an element differed by 0.01 e in the median, and by about 0.3 e at most, in perchlorates, where our DFT code's match a calculation with all the electrons."}, "notes": ["Sites are numbered by element in the order of the structure's list, and are given only where an element's atoms differ by 0.05 e or more.", "A Bader charge is not an oxidation state: in a salt it's usually smaller, and in an alloy it also counts how the atoms share the space.", "Our own script averages the atoms' charges, and gives any maximum of the density on a bond between two like atoms of a non-metal or metalloid to those atoms.", "Electrons between the atoms, as in an electride, count as an atom's unless the density has a maximum there.", "The values leave out spin–orbit coupling.", "The remaining notes are on the crystal's structure and ground state.", "r²SCAN puts Cu's and Ag's filled d levels too high, so such a compound's gap is typically 0.6 to 1.1 eV too narrow, and can close."], "caution": "The crystal's structure or ground state is in some doubt; see the notes after the results.", "values": {"mean_charges_e": {"Ag": 0.19, "Te": -0.3, "Se": -0.61}, "charges_of_unlike_sites_e": {"Ag1": 0.04, "Ag2": 0.09, "Ag3": 0.26, "Ag4": 0.26, "Ag5": 0.17}, "mean_basin_volumes_Å3": {"Ag": 18.9, "Te": 28.1, "Se": 25.5}}, "structure": {"cell": {"a": 7.684, "b": 15.16, "c": 4.364, "beta": 114.86}, "sites": [["Ag", "2a", 0, 0, 0], ["Ag", "2a", 0.2781, 0, 0.7041], ["Ag", "4b", 0.007, 0.1428, 0.5043], ["Ag", "4b", 0.2122, 0.3623, 0.7892], ["Ag", "4b", 0.3126, 0.1142, 0.2271], ["Te", "2a", 0.7051, 0, 0.2565], ["Se", "4b", 0.3818, 0.2118, 0.7687]], "relaxed_in": "r²SCAN", "starting_structure": "a calculated one from the Alexandria database"}, "ground_state": {"method": "r²SCAN", "program": "our DFT code", "energy_above_hull_meV_per_atom": 60, "magnetic_order": "none"}, "notes_on_the_results": {"notes": ["The remaining notes are on the crystal's structure and ground state.", "The crystal's relaxation moved far from the starting structure."]}, "run_times": {"this_property": ["Our DFT code, r²SCAN single point with Bader charges (11 atoms, 420 k-points): 50 s on 16 vCPUs (Intel Xeon)."]}}